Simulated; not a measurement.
{"formula": "HgFe2S2", "space_group": "I4/mmm", "property": "effective masses", "method": {"name": "r²SCAN+rVV10 without spin–orbit coupling or phonons, as the bare bands' conductivity masses, averaged over each edge's carriers at 300 K", "program": "The DFT code and BoltzTraP2 26.3.1", "known_error": "We have no test on magnets, whose masses depend strongly on the functional."}, "notes": ["A carrier's mass is the harmonic mean over directions.", "The distance to the next band is the least at one k-point, among the states within 0.1 eV of the edge.", "The masses are averaged over magnetic domains.", "The moments are held in their order, which a real crystal may have lost at 300 K. Another order, even of nearly the same energy, can halve or double a heavy mass.", "The remaining notes are on the crystal's structure and ground state.", "In square sheets of Fe in tetrahedra, r²SCAN gives moments that are too large, and often a gap. Real crystals with such sheets are mostly metals, with smaller moments or, as in FeSe and LiFeAs, no magnetic order.", "r²SCAN+rVV10 can choose the wrong magnetic order, or give one to a crystal that really has none."], "caution": "Some of these results are doubtful; see the notes after them.", "structure": {"cell": {"a": 3.796, "c": 14.939}, "sites": [["Hg", "2a", 0, 0, 0], ["Fe", "4d", 0, 0.5, 0.25], ["S", "4e", 0, 0, 0.3353]], "relaxed_in": "r²SCAN+rVV10", "starting_structure": "a calculated one from the Alexandria database"}, "values": {"electron_mass_mₑ": 2.0, "electron_masses_by_direction_mₑ": {"in the ab plane": 1.3, "along c": 28}, "electron_density_of_states_mass_mₑ": 3.3, "effective_density_of_conduction_states_at_300_K_per_cm3": 1.5e+20, "distance_to_the_next_conduction_band_of_its_spin_eV": 0.03, "hole_mass_mₑ": 0.79, "hole_masses_by_direction_mₑ": {"in the ab plane": 0.64, "along c": 1.6}, "hole_density_of_states_mass_mₑ": 0.81, "effective_density_of_valence_states_at_300_K_per_cm3": 1.8e+19, "distance_to_the_next_valence_band_of_its_spin_eV": 0.51}, "ground_state": {"method": "r²SCAN+rVV10", "program": "dft", "energy_above_hull_meV_per_atom": 55, "magnetic_order": "antiferromagnetic"}, "notes_on_the_results": {"notes": ["The gap of these bands, 0.44 eV, is well under HSE06's, 1.29, but HSE06 can overstate the gaps of such compounds, so either may be the nearer.", "The real crystal may be a metal, without these band edges.", "The magnetic cell is twice as large as the crystal's primitive cell. That folds the bands, so the next band can be the same one, brought from another wavevector.", "The remaining notes are on the crystal's structure and ground state.", "The crystal's relaxation moved far from the starting structure.", "The crystal's strongest bonds, judged by their lengths, formed layers before its relaxation, and now form a three-dimensional network.", "In its magnetic order, a distortion strains the crystal by up to 1.9%, which is averaged out in the structure that is given."]}, "run_times": {"this_property": ["r²SCAN+rVV10 single point with band energies, 6 runs (10 atoms, 200 k-points, spin-polarised): from 5 s (bands at 4 k-points) to 34 s (bands at 320 k-points) on 16 vCPUs (Intel Xeon), summing to 2.0 min.", "BoltzTraP2, band interpolation and Boltzmann transport (10 atoms, 8 bands, 540 irreducible k-points): 22 s on 4 vCPUs (AMD EPYC).", "Together these used 34 vCPU-minutes."]}}